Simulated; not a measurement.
{"formula": "MnGeON", "space_group": "P4/nmm", "property": "relaxed structure and formation energy", "method": {"name": "r²SCAN+rVV10", "program": "dft", "known_error": "On layered crystals in our tests, it missed measured formation enthalpies by 0.08 eV per atom and volumes by 1.9% on average. Its competing phases and elements may have used any of our builds. Put on one zero, their energies agreed within 0.13 meV per atom in nine of ten, but about one magnetic run in fifty ended in another state."}, "notes": ["The hull is built from a list of measured and predicted phases of these elements, in the same method. Most of those were relaxed by a learned potential and then loosely by DFT, which in a few left the potential's cell as it was.", "In our tests the cohesive energies of 22 transition metals missed by 0.4 eV per atom on average, and a compound carries its elements' errors in proportion.", "r²SCAN+rVV10 can give a metal moments that are too large, or that the real one lacks, and can choose the wrong order."], "caution": "Some of these results are doubtful; see the notes after them.", "values": {"formation_energy_eV_per_atom": -0.747, "energy_above_hull_meV_per_atom": 349, "cohesive_energy_eV_per_atom": 4.54, "band_gap_eV": 0.0, "states_at_fermi_level_per_eV_per_atom": 0.011, "unenhanced_sommerfeld_coefficient_mJ_per_K2_per_mol_of_atoms": 0.03, "density_g_per_cm3": 4.8, "volume_Å3_per_atom": 13.63, "magnetic_order": "antiferromagnetic", "kind_of_order_is_decided_in_this_method": true, "net_moment_μB_per_formula_unit": 0.0, "dimensions_of_bonding": 2, "is_polar": false, "nearest_neighbours_Å": {"Mn–N": 1.92, "Ge–O": 2.08}, "neighbours": {"Mn": "4 N at 1.92 Å and 4 Mn at 2.59 Å", "Ge": "4 O at 2.08 Å [GeO₄, all to one side, with angles of 77 and 123°]", "O": "4 Ge at 2.08 Å", "N": "4 Mn at 1.92 Å"}, "shortest_distances_of_other_pairs_Å": {"Ge–Ge": 3.27, "Mn–Ge": 3.58}, "lowest_mixture_of_other_formulas": [{"formula": "Mn3O4", "space_group": "I4_1/amd", "share_of_atoms": 0.438, "formation_energy_eV_per_atom": -2.125}, {"formula": "MnGeN2", "space_group": "I-42d", "share_of_atoms": 0.25, "formation_energy_eV_per_atom": -0.468, "structure_is_from": "our own calculations"}, {"formula": "Ge3N4", "space_group": "P6_3/m", "share_of_atoms": 0.219, "formation_energy_eV_per_atom": -0.226, "structure_is_from": "the Materials Project"}, {"formula": "Ge", "share_of_atoms": 0.094}], "energy_above_that_mixture_meV_per_atom": 349}, "structure": {"origin_choice": 2, "cell": {"a": 3.658, "c": 8.146}, "sites": [["Mn", "2a", 0.75, 0.25, 0], ["Ge", "2c", 0.25, 0.25, 0.3772], ["O", "2b", 0.75, 0.25, 0.5], ["N", "2c", 0.25, 0.25, 0.9292]], "relaxed_in": "r²SCAN+rVV10", "before_relaxation": {"source": "a calculated one from the Open Quantum Materials Database", "space_group": "P4/nmm", "origin_choice": 2, "cell": {"a": 3.806, "c": 7.749}, "sites": [["Mn", "2a", 0.75, 0.25, 0], ["Ge", "2c", 0.25, 0.25, 0.3776], ["O", "2b", 0.75, 0.25, 0.5], ["N", "2c", 0.25, 0.25, 0.9332]]}}, "notes_on_the_results": {"notes": ["DFT reaches this structure both by itself and after a learned potential has taken the relaxation's first steps. No distortion of lower symmetry was looked for, except any that an order of spins or orbitals brings, so the crystal may be unstable against one.", "The states at the Fermi level are averaged over about 0.1 eV. The mesh of k-points doesn't resolve so few, so they and the Sommerfeld coefficient are only rough.", "Through its 4 N, Mn shares edges with 4 Mn, and corners with 4 Mn (Mn–N–Mn 145°). Through its 4 O, Ge shares edges with 4 Ge, and corners with 4 Ge (Ge–O–Ge 123°).", "The strongest bonds, judged by their lengths, form layers, and the shortest contact between those is Mn–Ge at 3.58 Å.", "The formation energy is relative to antiferromagnetic δ-Mn (lower in r²SCAN+rVV10 than its usual form), diamond Ge, O₂ molecules and N₂ molecules.", "Another structure of this formula, one from OQMD in space group Pmc2_1, lies 8 meV per atom below the crystal. That structure has a formation energy of −0.755 eV per atom and 12.6 Å³ per atom, and is listed with 8 atoms in its primitive cell. On its own mesh of k-points, that structure's gap is zero in r²SCAN+rVV10 (a full calculation may find another magnetic order, and a gap that differs by about 1 eV).", "Any gap is under 0.05 eV, as the valence and conduction bands touch or nearly do.", "Its bands, in r²SCAN+rVV10, touch or overlap only slightly, and that functional can close a real gap."]}, "run_times": {"relaxation_and_ground_state": ["The learned potential PET-OMat, first guess at the structure, which DFT may not use (8 atoms): 11 s on 4 vCPUs (AMD EPYC).", "r²SCAN+rVV10 single point, 7 runs (8 atoms): from 7 s (72 k-points, spin-polarised) to 16 s (486 k-points, spin-polarised, light settings) on 4 vCPUs (AMD EPYC), summing to 75 s.", "r²SCAN+rVV10 single point, 9 runs (spin-polarised, light settings): from 8 s (16 atoms, 243 k-points) to 17 s (32 atoms, 128 k-points) on 16 vCPUs (AMD EPYC), summing to 1.8 min.", "r²SCAN+rVV10 relaxation, 5 runs (spin-polarised): from 15 s (8 atoms, 294 k-points, 10 steps) to 30 s (16 atoms, 245 k-points, 9 steps) on 16 vCPUs (AMD EPYC), summing to 98 s.", "r²SCAN+rVV10 relaxation (8 atoms, 128 k-points, spin-polarised, 5 steps): 11 s on 4 vCPUs (AMD EPYC).", "r²SCAN+rVV10 single point with band energies, 3 runs (8 atoms, 768 k-points, spin-polarised): from 11 s (bands at 6 k-points) to 36 s (bands at 612 k-points) on 16 vCPUs (AMD EPYC), summing to 64 s.", "Together these used 79 vCPU-minutes."]}}